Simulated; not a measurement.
{"formula": "K4CeHo3O8", "space_group": "R-3m", "property": "relaxed structure and formation energy", "method": {"name": "r²SCAN+U (U = 1 eV on Ce)", "program": "our DFT code", "known_error": "On oxides and halides of Ce and uranium in our tests, it missed measured formation enthalpies by 0.04 eV per atom on average."}, "notes": ["A learned potential took the relaxation's first steps, and DFT finished it. No distortion of lower symmetry was looked for, except any that an order of spins or orbitals brings, so the crystal may be unstable against one.", "The hull is built from a list of measured and predicted phases of these elements, in the same method. Most of those were relaxed by a learned potential and then loosely by DFT, which in a few left the potential's cell as it was.", "The energies of the metals with a U, and of O₂, F₂ and Cl₂, each have a shift that is fitted to measured formation enthalpies.", "A label such as K1 counts that element's sites, in the structure's order.", "Our list of phases has no other structure of this formula, so none was compared.", "Ho is calculated as trivalent, with its 4f electrons held in the core, so their moment and levels are left out. Its PAW file is pslibrary's, regenerated with an added f projector that was set by agreement with VASP.", "Holding 4f in the core leaves false steps in formation energy from one lanthanide to the next. In our tests against measurement, and relative to La₂O₃, the sesquioxides in plain r²SCAN are bound too weakly by 0.4 eV for each Pr, 0.25 for Nd and 0.1 for Sm, and too strongly by up to 0.1 for Tb to Er and 0.2 for Tm. Gd's and Lu's, with 4f in the valence, are 0.15 and 0.2 too weak on that scale. The steps are smaller in alloys. The energy above the hull mostly cancels these steps. A frozen 4f shell overstates the lanthanides' contraction. In our r²SCAN tests against measured cells, insulators' volumes were typically 2% too large with Pr or Nd and 1 to 2% too small with Dy to Tm, against 0.5% too large with Y, La or Lu.", "The electrons with a U may settle in several states, and this is the lowest that a search found in this cell. The moment on Ce is the spin alone, without the orbital moment, which opposes the spin and is usually larger.", "In our tests on UO₂, CeO₂ and CeF₃, the gap in r²SCAN+U was about 1 to 3 eV too narrow (against the measured gaps in Chen and Kaltsoyannis, J. Phys. Chem. C 126, 11426, 2022; Lukens et al., Chemical Science, 2023; and Itoh et al., Journal of Luminescence, 2009).", "r²SCAN+U can choose the wrong magnetic order, or give one to a crystal that really has none."], "caution": "Some of these results are doubtful; see the notes after them.", "values": {"formation_energy_eV_per_atom": -3.083, "energy_above_hull_meV_per_atom": 12, "band_gap_eV": 1.08, "density_g_per_cm3": 5.85, "volume_Å3_per_atom": 16.31, "magnetic_order_without_the_4f_moments_of_Ho": "ferromagnetic", "kind_of_order_is_decided_in_this_method": false, "net_moment_without_the_4f_moments_of_Ho_μB_per_formula_unit": 1.0, "dimensions_of_bonding": 3, "is_polar": false, "nearest_neighbours_Å": {"Ho–O": 2.29, "Ce–O": 2.39, "K–O": 2.74}, "neighbours": {"K1": "6 O at 2.74 Å [KO₆ octahedron, angles 76 to 104°]", "K2": "6 O (2 at 2.80 and 4 at 2.82 Å) [KO₆ octahedron, angles 77 to 103°]", "Ce": "6 O at 2.39 Å [CeO₆ octahedron, angles 82 to 98°]", "Ho": "6 O (4 at 2.29 and 2 at 2.32 Å) [HoO₆ octahedron, angles 82 to 98°]", "O1": "3 Ho at 2.32 Å and 3 K at 2.80 Å", "O2": "2 Ho at 2.29 Å, 1 Ce at 2.39 Å and 3 K (1 at 2.74 and 2 at 2.82 Å)"}, "shortest_distances_of_other_pairs_Å": {"K–K": 3.49, "Ce–Ho": 3.49, "Ho–Ho": 3.49, "K–Ce": 3.69, "K–Ho": 3.69}, "lowest_mixture_of_other_formulas": [{"formula": "KHoO2", "space_group": "R-3m", "share_of_atoms": 0.75, "formation_energy_eV_per_atom": -3.134, "structure_is_from": "the Materials Project"}, {"formula": "KCeO2", "space_group": "R-3m", "share_of_atoms": 0.25, "formation_energy_eV_per_atom": -2.978, "structure_is_by_analogy": true}], "energy_above_that_mixture_meV_per_atom": 12}, "structure": {"cell": {"a": 6.975, "c": 18.583}, "sites": [["K", "3a", 0, 0, 0], ["K", "9e", 0.5, 0, 0], ["Ce", "3b", 0, 0, 0.5], ["Ho", "9d", 0.5, 0, 0.5], ["O", "6c", 0, 0, 0.2285], ["O", "18h", 0.1606, 0.8394, 0.1043]], "relaxed_in": "r²SCAN+U (U = 1 eV on Ce)", "before_relaxation": {"source": "a calculated one from the Alexandria database", "space_group": "R-3m", "cell": {"a": 7.027, "c": 18.804}, "sites": [["K", "3a", 0, 0, 0], ["K", "9e", 0.5, 0, 0], ["Ce", "3b", 0, 0, 0.5], ["Ho", "9d", 0.5, 0, 0.5], ["O", "6c", 0, 0, 0.2281], ["O", "18h", 0.1621, 0.8379, 0.1049]]}}, "notes_on_the_results": {"notes": ["Through its 6 O, Ce shares edges with 6 Ho. Through its 6 O, Ho shares edges with 2 Ce and 4 Ho. That count leaves out K.", "The formation energy is relative to bcc K, Ce's fitted energy, hcp Ho (taken without spin, though weak 5d moments would lower that metal by about 20 meV per atom in r²SCAN with 4f frozen) and O₂'s fitted energy.", "The magnetic order is undecided, since the lowest states are too close to rank with confidence.", "The gap depends on the order: in r²SCAN+U and on the same k-points, another state, with opposed spins and no net moment, has a gap that is 0.07 eV wider.", "Occupations of the f shells' natural orbitals, out of 1 for each spin, with U = 1 eV on Ce: Ce, majority 0.98, 0.05, 0.03 × 2, 0.01 × 3 and minority 0.04, 0.03 × 2, 0.01 × 3, 0.00.", "Whether the band gap is direct is left open, since the calculated cell is nearly 4 copies of a smaller one, whose bands it folds together."]}, "run_times": {"relaxation_and_ground_state": ["The learned potential PET-OMat, first guess at the structure, which DFT may not use (16 atoms): 10 s on 4 vCPUs (AMD EPYC).", "Our DFT code, r²SCAN+U single point, 8 runs: from 6 s (16 atoms, 50 k-points, light settings) to 17 s (16 atoms, 50 k-points, spin-polarised) on 4 vCPUs (AMD EPYC), summing to 86 s.", "Our DFT code, r²SCAN+U single point, 5 runs (spin-polarised): from 20 s (16 atoms, 200 k-points) to 1.8 min (32 atoms, 100 k-points) on 16 vCPUs (Intel Xeon), summing to 3.4 min.", "Our DFT code, r²SCAN+U search for the lowest filling of the orbitals, 2 runs (16 atoms, 16 k-points, spin-polarised, light settings): 6 s each on 4 vCPUs (AMD EPYC).", "Our DFT code, r²SCAN+U relaxation (16 atoms, 108 k-points, spin-polarised, 6 steps): 30 s on 16 vCPUs (AMD EPYC).", "Our DFT code, r²SCAN+U single point with band energies, 2 runs (16 atoms, 200 k-points, spin-polarised): 12 s (bands at 3 k-points) and 42 s (bands at 32 k-points) on 16 vCPUs.", "Together these used 84 vCPU-minutes."]}}